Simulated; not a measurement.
{"material": "amorphous SiO₂/largely crystalline HfO₂ with an oxide layer of 75% Nb and 25% Mo", "family": "dipole layers between amorphous silica and largely crystalline hafnia", "design": {"dopant": "Mo", "codopant": "Nb", "share": 75}, "added_cations_1e14_per_cm2": {"Mo": 1.81, "Nb": 5.44}, "method": "Learned potentials made this structure. NEP89 quenched the two films, and PET-MAD relaxed them, and then, with every mass set to 25 u, melted the middle of the stack at 5000 K, held it at 3200 K for 4.5 ps, cooled it to 1400 K in 9 ps and then to 100 K, and relaxed it. r²SCAN in our DFT code at 500 eV (PAW, Γ point, dipole correction) then relaxed it for up to 12 steps, towards 0.12 eV/Å. Atoms tagged 0 stayed where the potentials put them, and those tagged 2 moved as one body. The undoped stacks' and crystalline oxides' values were calculated beforehand in our DFT code, with the same PAW files. A threshold shift is the vacuum step of a blank, which is the same stack with a layer of HfO₂, less this stack's.", "check_against_measurements": {"summary": "This method missed its check against measured shifts twice. At first, against the stack with no layer, only three of La, Al, Y, Mg and Sc had the right sign, where four were asked. The blank was brought in after that, and Ti, Ta, Sr and three lanthanides were tried, the last with Y standing in for them in the melt. Differences between layers were then 0.32 V off (root mean square), where 0.25 was allowed and predicting no change gives 0.44. Against the blank, ten of the 11 shifts were too negative, and two of the three measured as positive weren't reproduced. The most negative shift was about twice the largest reported for it, and for the four new elements with negative measured shifts, differences were no better than predicting none. So the check supports a large change's direction, and not its size. Most measured doses are unknown, and two values are inferred from abstracts. The other elements, and the gap, thickness and energy, are unchecked.", "properties": {"threshold shift": {"bar": "missed, with differences between layers 0.32 V off, where 0.25 was allowed and predicting no change gives 0.44, and two of three measured positive shifts not reproduced", "least_change_taken_as_resolved": "0.75 V"}}}, "limits": "There is no silicon channel, gate metal or fixed charge, and the layer was put at the interface by hand. The potentials have no explicit long-range electrostatics. PET-MAD's energies favour large dipoles more than r²SCAN's do, so it probably exaggerates differences between layers. The slab's free faces can set its gap. The melt's height is fixed by an assumed volume for each oxide, which the added thickness mostly repeats.", "zero_of_the_shifts": "The blank only adds HfO₂ to HfO₂, which should shift nothing, yet its vacuum step lies 0.26 ± 0.05 V from that of the stack with no layer, for an unknown cause. So the zero of these shifts is unsure by about that much, and those from the blank were mostly more negative than the measured ones. This layer's mean shift is negative from the blank and positive from the stack with no layer, so the calculation doesn't show which way it moves a threshold.", "cells": 124, "threshold_shift_V": {"mean": -0.178, "standard_error": 0.065}, "added_thickness_angstrom": {"mean": 3.65, "standard_error": 0.025}, "slab_gap_r2SCAN_plus_HSE06_opening_eV": {"mean": 3.637, "standard_error": 0.047}, "energy_per_cation_from_crystalline_oxide_eV": {"mean": -0.023, "standard_error": 0.033}, "single_cells_shifts_V": [0.13, 0.76, 0.84, -0.21, -0.78, -0.14, 0.55, -0.91, -0.21, -1.23, 0.47, 0.25, -0.35, 0.16, 0.21, 0.63, -0.16, -0.52, 0.25, 0.64, 0.04, -0.55, 0.81, -0.56, 0.08, 0.26, -0.34, -0.4, -0.33, -0.18, 0.81, -1.31, -0.96, -0.52, 0.61, -0.13, -0.58, -0.84, -0.69, -0.54, -0.38, -1.83, -0.75, -0.99, -1.1, 0.31, 1.06, 0.1, -0.42, 1.06, -0.82, 0.5, 0.35, 0.42, 0.13, -0.53, -0.65, 0.14, -0.69, -0.12, -0.0, -0.34, -0.42, 0.82, 0.53, -0.61, -0.32, -1.13, 0.78, 0.46, 0.32, 0.08, -1.4, -2.11, -1.0, -0.96, -0.39, -1.13, 0.33, -0.78, -0.09, 0.12, 0.26, 0.89, 0.9, -1.27, -0.42, 0.48, -1.34, 0.24, 0.99, -0.14, -0.8, -0.65, -0.06, -1.28, -2.26, -0.77, -0.1, 1.05, -0.57, 0.27, -0.02, -0.47, -0.62, 0.13, -0.65, -0.44, -0.47, 0.55, 1.2, -0.45, -0.59, -0.4, 0.21, 1.0, -0.89, -1.09, 0.91, -1.09, -0.93, 0.8, 1.12, 1.08], "report": "Means over 124 cells, each ± its standard error. Learned potentials melted, quenched and relaxed them, and r²SCAN relaxed their middles further.\nLeft out: 3 because the gap was under 0.2 eV; 1 because an atom of the melt reached an outer face.\nThreshold shift from the blank: −0.18 ± 0.07 V. Single cells scatter by 0.73 V, with quartiles of −0.65, −0.19 and +0.32 V.\nThat is a dipole of −0.07 ± 0.02 D for each added cation, counted positive where the hafnia's side is positive.\nFrom the stack with no layer, the shift would be +0.08 ± 0.08 V. The check against measurements didn't settle which zero is better. The two zeros give opposite signs here.\nFormal ionic charges on the same atoms, with no electronic screening, would give +0.11 ± 0.48 V from the blank.\nIn 4 of the cells, HSE06 at fixed atoms moves the shift by +0.00 ± 0.03 V. That isn't included.\nNo measured shift was compared for Mo.\nNo measured shift was compared for Nb.\nMo: effective coordination number 4.1, with Mo–O bonds of 1.80 Å. Of its oxygens, 15% also bind Si and 39% Hf. Its depths have a standard deviation of 1.6 Å.\nNb: effective coordination number 4.7, with Nb–O bonds of 1.92 Å. Of its oxygens, 20% also bind Si and 55% Hf. Its depths have a standard deviation of 2.0 Å.\nAgainst the stack with no layer, Si–O–Si bridges change by +0.2 ± 0.2 a cell, and oxygens on just one Si by −0.4 ± 0.4. Against the blank, whose HfO₂ itself opens about two bridges, they change by +2.3 ± 0.2 and −4.4 ± 0.3.\nCells with an O–O bond: 1.\nThickness added to the stack with no layer: +3.65 ± 0.02 Å. The melt was held 3.45 Å taller, by an assumed 47.5 Å³ for each added cation with its oxygen, so this thickness mostly repeats an input.\nGap of the whole slab: 3.64 ± 0.05 eV, against 5.09 in the blank. It is r²SCAN's mean of 2.56 eV, plus the 1.08 eV that HSE06 adds in 4 of the cells.\nIn r²SCAN the highest filled state lies 95% on O, with 41% in the two unmelted outer layers. In r²SCAN the lowest empty state lies 46% on Mo, 37% on O, 15% on Nb, with 0% in the two unmelted outer layers. A state's shares are as our DFT code divides it among the atoms, and another division would give other shares.\nEnergy to take in a cation from MoO₃ (space group 52, relaxed in r²SCAN in VASP) and Nb₂O₅ (space group 15, relaxed in r²SCAN in VASP): −0.02 ± 0.03 eV. It includes what the fast quench leaves in the glass.\nr²SCAN's root mean square force on the melted atoms was 0.18 eV/Å before it relaxed them. The largest force left in a cell has a median of 0.10 eV/Å, and is at most 1.86.", "run_times": ["melt and quench of 2 cells with the learned potential PET-MAD, 64 runs (173 atoms): 2,499 to 8,274 s each on 4 vCPUs (AMD EPYC, Intel Xeon).", "r²SCAN relaxation in our DFT code, 127 runs (173 atoms): 129 to 1,338 s each on 16 vCPUs (AMD EPYC, Intel Xeon).", "HSE06 single point in our DFT code, 4 runs (173 atoms): 445 to 1,099 s each on 16 vCPUs (AMD EPYC, Intel Xeon)."]}